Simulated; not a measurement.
{"formula": "Mg3TeO6", "space_group": "R-3", "property": "point defect", "of": {"defect": "O vacancy", "site": ["O", "18f", 0.0291, 0.2017, 0.4006]}, "method": {"name": "DD-RSH-CAM supercell at one k-point, with the atoms held where r²SCAN left them after a search in PBEsol, and corrected for its size", "program": "VASP 6.6.1, with our DFT code for the band gap and the permittivities, and pydefect 0.10.1 for the correction", "known_error": "Seven anion vacancies' levels were 0.2 eV from measured ones on average."}, "notes": ["VASP then ran DD-RSH-CAM on three of the defect's structures and on the perfect cell, with the atoms held. Those are the states that were stable in r²SCAN or might become so, and the hybrid hasn't tested any other charge. The valence-band top is the perfect cell's highest level, moved by r²SCAN's step from its k-point to the true top, and the gap of 7.2 eV is DD-RSH-CAM's by our DFT code. These values leave out spin–orbit coupling, which hardly changes the ground state's gap. DD-RSH-CAM's share of exact exchange falls from 100% at short range to 32% at long range, which is the inverse of the crystal's electronic permittivity, and is half way between at 0.3 Å.", "The remaining notes are on the crystal's structure and ground state.", "The gap in r²SCAN is typically 20 to 30% too narrow, by our tests."], "caution": "Some of these results are doubtful; see the notes after them.", "structure": {"cell": {"a": 8.6, "c": 10.323}, "sites": [["Mg", "18f", 0.0404, 0.2654, 0.2111], ["Te", "3a", 0, 0, 0], ["Te", "3b", 0, 0, 0.5], ["O", "18f", 0.025, 0.1857, 0.8844], ["O", "18f", 0.0291, 0.2017, 0.4006]], "relaxed_in": "r²SCAN", "starting_structure": "a calculated one from the Materials Project"}, "values": {"host_band_gap_eV": 7.23, "stable_charges": [2, 1, 0], "further_charges_may_be_stable": true, "transition_levels": [{"charges": "+2/+1", "above_valence_band_eV": 3.89, "below_conduction_band_eV": 3.34}, {"charges": "+1/0", "above_valence_band_eV": 4.05, "below_conduction_band_eV": 3.18}]}, "ground_state": {"method": "r²SCAN", "program": "our DFT code", "energy_above_hull_meV_per_atom": 0, "magnetic_order": "none"}, "notes_on_the_results": {"notes": ["Charges from +2 to 0 were calculated, in a supercell of 80 atoms whose images lie 10.3 Å apart. There, at one mean-value k-point, away from Γ, VASP relaxed seven defect structures with PBEsol, and then, with r²SCAN, the best at each charge that the defect held. A relaxation stops, often at its first step in the second functional, once it is predicted to gain under 4 meV more in the first or 8 meV in the second, and that gain is counted. One that runs out of steps may have up to 50 meV left. The size correction (after Kumagai and Oba) uses a static permittivity of 7.6 to 9.2 by axis. Of two sites it is on the one that is lowest at a charge of +2, by 0.38 eV in PBEsol. Its other charges were started only there, and on another site its levels may differ.", "As the Fermi level rises through the gap, the defect's charge goes from +2 to +1, then 0. (+2/+1) lies 3.89 eV above the valence-band top and 3.34 eV below the conduction-band bottom. (+1/0) lies 4.05 eV above the valence-band top and 3.18 eV below the conduction-band bottom. No negative state was found to be stable in the gap.", "Counting from the valence-band top, the study from r²SCAN's energies, in HSE06's gap of 5.1 eV, has (+2/+1) at 2.29 eV; (+1/0) at 2.58 eV. That puts (+2/+1) 2.81 eV and (+1/0) 2.52 eV below HSE06's conduction-band bottom.", "At a charge of +2, its nearest Te (at first 1.92 Å away) moves about 0.15 Å outwards, and its 3 nearest Mg (at first 2.02 to 2.27 Å away) move about 0.25 Å outwards. At a charge of +1, with one unpaired electron and 93% of the atoms' spin on one Te and four O, its nearest Te (at first 1.92 Å away) moves about 0.05 Å inwards, and its 3 nearest Mg (at first 2.02 to 2.27 Å away) move about 0.25 Å outwards. At a charge of 0, its nearest Te (at first 1.92 Å away) moves about 0.2 Å inwards, and its 3 nearest Mg (at first 2.02 to 2.27 Å away) move about 0.2 Å outwards.", "At a charge of +1, DD-RSH-CAM leaves a force of 1.2 eV/Å, net of any in the perfect cell, on an atom, so that state might gain up to some tenths of an eV by relaxing.", "No run was made at a negative charge, since the search stops where PBEsol shows no level of the defect's own for more electrons, so such a state isn't ruled out.", "The charge +1 is stable by only 0.08 eV, which is within this method's error, so it may not be stable at all. In our tests on nine oxides of Zn, Cd or main-group metals, DD-RSH-CAM's gap was always wider than the measured one, by 0.7 eV on average. So this gap may be too wide, and levels may lie nearer one edge or both than is given.", "The remaining notes are on the crystal's structure and ground state.", "Learned potentials relaxed some other structures of this formula and put them higher, and DFT didn't calculate them, so one may still be lower."]}, "run_times": {"this_property": ["Our DFT code, r²SCAN DFPT permittivity and Born charges with their ground state (20 atoms, 54 k-points, further k-points of its own for the field's response): 11 s on 16 vCPUs (AMD EPYC).", "Our DFT code, RPA@r²SCAN dielectric matrix at one q-point with its ground state (20 atoms, 4 k-points, 919 empty bands, 150 eV screening cutoff): 11 s on 16 vCPUs (AMD EPYC).", "Our DFT code, DD-RSH-CAM single point (20 atoms, 3×3×3 k-mesh): 16 s on 16 vCPUs (AMD EPYC).", "Our DFT code, DD-RSH-CAM's screened stand-in single point with band energies (20 atoms, 3×3×3 k-mesh, bands at 2 k-points): 50 s on 16 vCPUs (AMD EPYC).", "Our DFT code, r²SCAN single point (20 atoms, 54 k-points): 5 s on 4 vCPUs (AMD EPYC 9R45).", "Our DFT code, HSE06 single point with band energies (20 atoms, 3×3×3 k-mesh, bands at 2 k-points): 34 s on 16 vCPUs (AMD EPYC).", "Our DFT code, r²SCAN single point with band energies (20 atoms, 108 k-points, bands at 4 k-points): 10 s on 4 vCPUs (AMD EPYC).", "Our DFT code, r²SCAN DFPT Γ-point phonons, permittivity and Born charges with their ground state (20 atoms, 54 k-points, further k-points of its own for the field's response): 30 s on 16 vCPUs (AMD EPYC).", "pydefect, finite-size charge corrections, 9 runs: 2 to 4 s each on 4 vCPUs, summing to 22 s.", "Its runs, timed or not, include those on the perfect crystal, and the semilocal search for the defect's structures."]}}